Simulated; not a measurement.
{"formula": "Ca2Pt3ZnSi4", "space_group": "P-4m2", "property": "relaxed structure and formation energy", "method": {"name": "r²SCAN", "program": "dft", "known_error": "On alloys and other crystals with few anions or none in our tests, it missed measured formation enthalpies by 0.05 eV per atom and volumes by 1.5% on average. Its competing phases and elements may have used one too. Put on one zero, their energies agreed within 0.13 meV per atom in nine of ten, but about one magnetic run in fifty ended in another state."}, "notes": ["A learned potential took the relaxation's first steps, and DFT finished it. No distortion of lower symmetry was looked for, except any that an order of spins or orbitals brings, so the crystal may be unstable against one.", "The values with spin–orbit coupling rest on a further run, with no atom moved. All the others leave it out.", "The hull is built from a list of measured and predicted phases of these elements, in the same method. Most of those were relaxed by a learned potential and then loosely by DFT, which in a few left the potential's cell as it was.", "In our tests the cohesive energies of 22 transition metals missed by 0.4 eV per atom on average, and a compound carries its elements' errors in proportion.", "The states at the Fermi level are averaged over about 0.1 eV.", "A label such as Pt1 counts that element's sites, in the structure's order.", "The formation energy is relative to fcc Ca, fcc Pt, hcp Zn and diamond Si.", "Our list of phases has no other structure of this formula, so none was compared."], "values": {"formation_energy_eV_per_atom": -0.872, "energy_above_hull_meV_per_atom": 0, "cohesive_energy_eV_per_atom": 5.01, "band_gap_eV": 0.0, "states_at_fermi_level_per_eV_per_atom": 0.35, "unenhanced_sommerfeld_coefficient_mJ_per_K2_per_mol_of_atoms": 0.83, "density_g_per_cm3": 8.04, "volume_Å3_per_atom": 17.41, "magnetic_order": "none", "formation_energy_with_spin_orbit_eV_per_atom": -0.865, "band_gap_with_spin_orbit_eV": 0.0, "states_at_fermi_level_with_spin_orbit_per_eV_per_atom": 0.36, "dimensions_of_bonding": 3, "is_polar": false, "nearest_neighbours_Å": {"Pt–Si": 2.4, "Zn–Si": 2.5, "Ca–Si": 3.15}, "neighbours": {"Ca": "8 Si (4 at 3.15 and 4 at 3.26 Å), 6 Pt (4 at 3.20 and 2 at 3.26 Å) and 2 Zn at 3.26 Å [1 more Si at 3.90 Å]", "Pt1": "4 Si at 2.50 Å, 4 Zn at 2.94 Å and 4 Ca at 3.26 Å", "Pt2": "5 Si (1 at 2.40 and 4 at 2.42 Å) and 4 Ca at 3.20 Å", "Zn": "4 Si at 2.50 Å, 4 Pt at 2.94 Å and 4 Ca at 3.26 Å", "Si1 and Si2": "4 Pt at 2.42 Å, 4 Si at 2.94 Å and 4 Ca at 3.26 Å", "Si3": "3 Pt (1 at 2.40 and 2 at 2.50 Å), 2 Zn at 2.50 Å and 4 Ca at 3.15 Å"}, "shortest_distances_of_other_pairs_Å": {"Pt–Pt": 3.85}, "lowest_mixture_of_other_formulas": [{"formula": "Ca2Pt3Si5", "space_group": "Ibam", "share_of_atoms": 0.5, "formation_energy_eV_per_atom": -0.881, "structure_is_from": "the Materials Project"}, {"formula": "CaPt2Si2", "space_group": "P4/nmm", "share_of_atoms": 0.289, "formation_energy_eV_per_atom": -1.013, "structure_is_by_analogy": true}, {"formula": "Ca4Zn51", "space_group": "R-3", "share_of_atoms": 0.108, "formation_energy_eV_per_atom": -0.196, "structure_is_from": "the Materials Project"}, {"formula": "CaPtSi", "space_group": "P2_13", "share_of_atoms": 0.103, "formation_energy_eV_per_atom": -1.071, "structure_is_from": "the Materials Project"}], "energy_above_that_mixture_meV_per_atom": -7}, "structure": {"cell": {"a": 4.161, "c": 10.056}, "sites": [["Ca", "2g", 0, 0.5, 0.25], ["Pt", "1a", 0, 0, 0], ["Pt", "2g", 0, 0.5, 0.6236], ["Zn", "1b", 0.5, 0.5, 0], ["Si", "1c", 0.5, 0.5, 0.5], ["Si", "1d", 0, 0, 0.5], ["Si", "2g", 0, 0.5, 0.8625]], "relaxed_in": "r²SCAN", "before_relaxation": {"source": "a calculated one from the Alexandria database", "space_group": "P-4m2", "cell": {"a": 4.177, "c": 10.171}, "sites": [["Ca", "2g", 0, 0.5, 0.2497], ["Pt", "1a", 0, 0, 0], ["Pt", "2g", 0, 0.5, 0.6242], ["Zn", "1b", 0.5, 0.5, 0], ["Si", "1c", 0.5, 0.5, 0.5], ["Si", "1d", 0, 0, 0.5], ["Si", "2g", 0, 0.5, 0.8619]]}}, "notes_on_the_results": {"notes": ["The relaxed crystal is itself among the listed phases, one from Alexandria.", "No lower state came from starting with parallel spins."]}, "run_times": {"relaxation_and_ground_state": ["The learned potential PET-MAD, first guess at the structure, which DFT may not use (10 atoms): 13 s on 4 vCPUs (Intel Xeon).", "r²SCAN single point, 5 runs (10 atoms): from 14 s (196 k-points, light settings) to 26 s (486 k-points) on 4 vCPUs (AMD EPYC), summing to 1.8 min.", "r²SCAN relaxation, 2 runs (10 atoms): 11 s (256 k-points, 5 steps) and 12 s (486 k-points, 4 steps) on 16 vCPUs (AMD EPYC).", "r²SCAN single point with band energies (10 atoms, 256 k-points, bands at 126 k-points): 15 s on 16 vCPUs (AMD EPYC).", "r²SCAN single point with density of states (10 atoms, 147 k-points, 1,176-point k-mesh for the density of states): 25 s on 4 vCPUs (AMD EPYC).", "r²SCAN+SOC single point with density of states (10 atoms, 147 k-points, 1,176-point k-mesh for the density of states): 47 s on 16 vCPUs (AMD EPYC).", "Together these used 32 vCPU-minutes."]}}